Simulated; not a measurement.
{"formula": "W5B21", "space_group": "P6_3/m", "property": "the elastic constants, and the bulk, shear and Young's moduli", "method": {"name": "small strains, starting from the crystal as relaxed in vdW-DF3-opt2", "program": "VASP 6.6.1", "run_in": "vdW-DF3-opt2", "as_run": ["VASP strained the relaxed crystal, in vdW-DF3-opt2."], "by_quantity": ["elastic constant C₁₁, elastic constant C₁₂, elastic constant C₁₃, elastic constant C₃₃, elastic constant C₄₄, elastic constant C₆₆: vdW-DF3-opt2; in the model cell's axes, which needn't be the real crystal's"], "in_general": "The cell is strained slightly along each independent direction, its atoms are relaxed, and the elastic constants are read from the stresses, in the ground state's own method and magnetic order. The moduli are Hill's means for a dense polycrystal at 0 K. They say how a perfect crystal gives at first, and nothing of when it yields or breaks. Our DFT code, VASP or ABINIT gives the forces and stresses, and our own scripts fit the constants to them. Outside our DFT code they also relax the atoms, and they correct VASP's stress for its cutoff.", "caveats": ["The compound usually called WB₄ is really about WB₄.₂, with triangles of B in place of a third of the W on one site, at random. This is an ordered model of it. Stoichiometric WB₄, made under high pressure, is calculated apart."]}, "notes": ["VASP strained the relaxed crystal, in vdW-DF3-opt2."], "structure": {"cell": {"a": 8.973, "c": 6.353}, "sites": [["W", "2a", 0, 0, 0.25], ["W", "2c", "1/3", "2/3", 0.25], ["W", "6h", -0.0014, 0.3351, 0.25], ["B", "6h", 0.5474, 0.3363, 0.25], ["B", "12i", 0.1109, 0.2226, 0.0019], ["B", "12i", 0.1108, 0.5538, -0.0051], ["B", "12i", 0.2197, 0.4438, -0.0038]], "relaxed_in": "vdW-DF3-opt2", "starting_structure": "a guess, made by ordering the partly filled sites of the structure that Lech et al. measured in 2015"}, "values": {"bulk_modulus_in_GPa": 287, "shear_modulus_in_GPa": 242, "Young's_modulus_in_GPa": 568}, "notes_on_the_results": {"notes": ["Elastic constants in GPa (atoms relaxed under strains of about 2%, x along a and y in the plane of a and b): C₁₁ = 613, C₁₂ = 113, C₁₃ = 151, C₃₃ = 534, C₄₄ = 260.", "A polycrystal, by Hill's mean: bulk modulus 287 GPa, shear modulus 242 GPa, Young's modulus 568 GPa, Poisson's ratio 0.17."]}, "run_times": {"this_calculation": ["The learned potential PET-OMat, finite-difference Hessian to precondition DFT's relaxation, 4 runs (52 atoms): 12 to 22 s each on 4 vCPUs (Intel Xeon), summing to 69 s.", "VASP, vdW-DF3-opt2 relaxation in a fixed cell for the elastic constants, 4 runs (52 atoms, 441 k-points): from 22 min (4 steps) to 3.1 h (6 steps) on 32 vCPUs, summing to 6.1 h.", "Together these used 196 vCPU-hours."]}}